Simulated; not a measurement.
{"formula": "LaMgSi2", "space_group": "I4_1/amd", "property": "Seebeck coefficient against doping and temperature", "of": {"carriers": "holes"}, "method": {"name": "Boltzmann equation at a constant relaxation time, on HSE06's bands with spin–orbit coupling, as our own script fitted them to its levels and r²SCAN's", "program": "The DFT code and BoltzTraP2 26.3.1", "known_error": "In our tests on five undoped semimetals at 300 K, it had the wrong sign in two, and missed the measured coefficients by 8 to 79 μV/K, while it gave another, Fe₂VAl, a false gap of about 1 eV. In later tests with the DFT code on ScAs and WSi₂, whose bands overlap by over 1 eV, it had the right signs, and missed their small coefficients by up to 7 μV/K. Our only test on a doped crystal whose bands overlap by over 0.1 eV in r²SCAN was Cu₃SbSe₄, which is really a semiconductor, and there it missed measured coefficients by up to 370 μV/K."}, "notes": ["Each mass is that of one parabolic band with as many holes and the same conductivity or Seebeck coefficient. Those are of the holes alone, and count the undoped crystal's own among them.", "The values without an axis are for grains of all orientations side by side.", "While one sign of carrier conducts, the coefficient depends on how the relaxation time changes with energy, and not on its length. The second set of values has scattering in proportion to the density of states, which in doped crystals missed measurements by more, nearly always falling short, and sometimes had the wrong sign. Among undoped semimetals it had the measured sign in CoSi, NbP, NbAs, TaAs and ScAs, but on r²SCAN's bands not in Fe₂VAl.", "Doping only moves the Fermi level in the static crystal's bands, which is crude at 10²¹ per cm³. Phonon drag and polarons are left out, and whether the crystal can be so doped or so heated isn't calculated."], "caution": "Some of these results are doubtful; see the notes after them.", "structure": {"origin_choice": 2, "cell": {"a": 4.331, "c": 36.938}, "sites": [["La", "8e", 0, 0.25, 0.2982], ["Mg", "8e", 0, 0.25, 0.125], ["Si", "8e", 0, 0.25, 0.7641], ["Si", "8e", 0, 0.25, 0.8271]], "relaxed_in": "r²SCAN", "starting_structure": "a calculated one from the Materials Project"}, "values": {"seebeck_coefficient_microvolt_per_K": null}, "ground_state": {"method": "r²SCAN", "program": "dft", "energy_above_hull_meV_per_atom": 0, "magnetic_order": "none"}, "notes_on_the_results": {"notes": ["The interpolation misses further points by about 14 meV, which is more than our check allows. So the figures are only a guide, and aren't counted as this crystal's values.", "The bands are r²SCAN's, corrected by a fit to HSE06's own levels at 60 k-points. Near the edges the fit misses a point that is left out of it by about 25 meV, on average.", "The bands have an overlap of 1.12 eV, against an overlap of 1.01 eV in r²SCAN with spin–orbit coupling. A narrow gap or an overlap can change much with the method, and these results with it. HSE06 places f bands only roughly, so these results would be unreliable if the narrow f bands of La lay near a band edge, which this calculation doesn't tell.", "Within 0.3 eV of their top, the valence bands have maxima at a point near k = (0.31, 0.02, 0) (4 valleys). Here k is in the reciprocal axes of the conventional cell. Valleys with a barrier of under 15 meV between them count as one.", "BoltzTraP2 interpolated the bands from 626 k-points that symmetry leaves distinct, and misses further points in and around the overlap by about 14 meV.", "If the real crystal has a gap, even HSE06 may leave it too narrow or closed, since the structure was relaxed without one, which can move the bonds that set it.", "The undoped crystal's own electrons and holes change the coefficient by 10 μV/K or more up to 10²¹ per cm³ at 300 K, up to 10²¹ at 600 K and up to 10²¹ at 900 K, and the second set's often at heavier doping and lower temperature too. Those values, of which some even have their sign reversed, hang on the overlap, and on giving electrons and holes the same relaxation time.", "The undoped values hang on the overlap, and the coefficient above all on the assumption that electrons and holes have the same relaxation time. At 300 K the two sets disagree even in its sign, so the bands alone don't settle it.", "No doping that was calculated gives the coefficient the carriers' own sign, so they have no power factor."]}, "run_times": {"this_property": ["r²SCAN+SOC single point with band energies, 11 runs (16 atoms, 200 k-points): from 22 s (bands at 21 k-points) to 75 s (bands at 91 k-points) on 16 vCPUs (AMD EPYC), summing to 10 min.", "Gaussian-process model of a hybrid's correction to the bands, 5 runs: 2 s each on 4 vCPUs (Intel Xeon), summing to 10 s.", "HSE06+SOC single point with band energies, 5 runs (16 atoms, 25 k-points, light settings): from 10 min (bands at 9 k-points) to 14 min (bands at 12 k-points) on 32 vCPUs (AMD EPYC), summing to 64 min.", "BoltzTraP2, band interpolation and Boltzmann transport (16 atoms, 18 bands, 626 irreducible k-points): 12 s on 4 vCPUs (Intel Xeon).", "BoltzTraP2, band interpolation and search for valleys (16 atoms, 18 bands, 626 irreducible k-points): 8 s on 4 vCPUs (Intel Xeon).", "Together these used 37 vCPU-hours."]}}